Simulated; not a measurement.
{"formula": "ZnHfF6", "space_group": "Fm-3m", "property": "effective masses", "method": {"name": "r²SCAN without spin–orbit coupling or phonons, as the bare bands' conductivity masses, averaged over each edge's carriers at 300 K", "program": "The DFT code and BoltzTraP2 26.3.1", "known_error": "In our tests against HSE06 with spin–orbit coupling, r²SCAN's mean masses were 8% off for the electrons of 12 semiconductors and 13% off for the holes of nine, which were mostly too light."}, "notes": ["The distance to the next band is the least at one k-point, among the states within 0.1 eV of the edge.", "The remaining notes are on the crystal's structure and ground state.", "The gap of a halide in r²SCAN is typically 25 to 35% too narrow, by our tests."], "structure": {"cell": {"a": 8.029}, "sites": [["Zn", "4a", 0, 0, 0], ["Hf", "4b", 0.5, 0.5, 0.5], ["F", "24e", 0.251, 0, 0]], "relaxed_in": "r²SCAN", "starting_structure": "a calculated one from the Open Quantum Materials Database"}, "values": {"electron_mass_mₑ": 0.6, "electron_density_of_states_mass_mₑ": 0.59, "effective_density_of_conduction_states_at_300_K_per_cm3": 1.1e+19, "conduction_bottom_at": "Γ", "distance_to_the_next_conduction_band_eV": 0.74, "hole_mass_mₑ": 1.5, "hole_density_of_states_mass_mₑ": 13, "effective_density_of_valence_states_at_300_K_per_cm3": 1.2e+21, "valence_top_at": "L", "distance_to_the_next_valence_band_eV": 0.0}, "ground_state": {"method": "r²SCAN", "program": "dft", "energy_above_hull_meV_per_atom": 14, "magnetic_order": "none"}, "notes_on_the_results": {"notes": ["Two bands meet at the valence top."]}, "run_times": {"this_property": ["r²SCAN single point with band energies, 4 runs (8 atoms, 4×4×4 k-mesh): from 6 s (bands at 1 k-point) to 16 s (bands at 133 k-points) on 4 vCPUs (AMD EPYC), summing to 39 s.", "r²SCAN single point with band energies, 3 runs (8 atoms, 4×4×4 k-mesh): from 5 s to 9 s (both of those: bands at 320 k-points) on 16 vCPUs (AMD EPYC), summing to 21 s.", "BoltzTraP2, band interpolation and Boltzmann transport (8 atoms, 3 bands, 452 irreducible k-points): 17 s on 4 vCPUs (AMD EPYC).", "Together these used 9.3 vCPU-minutes."]}}